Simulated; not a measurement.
{"material": "amorphous Ge₁₁Se₈₉", "nominal_atomic_percent": {"Ge": 11.0, "Se": 89.0}, "how_its_cells_were_made": "A learned potential (a NEP) cooled 6 melts of about 100 atoms (starting temperature 1200 K) at 0.7 K/ps, under 0.3 GPa, and another, PET-MAD, annealed them. VASP, in r²SCAN+rVV10 without spin, then relaxed each glass's atoms and volume at 0 K. The melts were cooled under a load, which was chosen to bring six trial glasses near their measured densities. So fast a quench leaves more disorder than a real glass has, and the composition may really crystallise or unmix.", "cell": "Number 2 of 6. One cell's values scatter about the glass's.", "atoms_in_the_cell": {"Ge": 11, "Se": 89}, "structure": {"method": "A learned potential's quench, last relaxed in r²SCAN+rVV10 by our DFT code.", "cubic_cell_side_angstrom": 14.652, "positions_angstrom": {"Ge": [[3.41, 5.75, 2.25], [6.15, 14.13, 4.48], [3.1, 10.5, 13.44], [12.51, 3.41, 13.98], [5.95, 2.32, 6.69], [3.89, 5.06, 5.92], [10.54, 3.09, 2.15], [3.29, 4.62, 13.49], [9.38, 1.72, 13.8], [1.97, 8.71, 0.88], [8.91, 1.71, 4.79]], "Se": [[1.25, 0.73, 1.77], [9.6, 7.31, 6.36], [0.74, 12.31, 8.1], [7.92, 5.31, 11.35], [14.13, 9.38, 3.32], [5.46, 1.56, 13.68], [11.23, 4.5, 12.31], [7.8, 14.62, 11.04], [11.18, 0.78, 2.37], [12.79, 10.75, 0.13], [14.01, 5.03, 8.73], [12.44, 9.72, 6.72], [3.75, 8.26, 9.73], [13.19, 3.81, 5.32], [11.11, 0.24, 8.4], [14.24, 1.99, 11.39], [7.98, 8.63, 5.27], [0.47, 0.48, 3.94], [6.28, 11.85, 0.24], [0.15, 3.12, 13.39], [2.16, 5.32, 11.47], [10.86, 0.4, 4.72], [8.94, 9.0, 9.17], [3.4, 1.73, 2.08], [12.3, 4.54, 1.41], [3.88, 7.44, 6.07], [0.14, 5.23, 6.52], [5.43, 4.67, 1.61], [9.66, 3.91, 4.18], [10.42, 4.3, 8.61], [13.79, 7.87, 11.67], [0.74, 14.58, 11.77], [5.47, 13.25, 8.43], [4.54, 12.78, 3.36], [8.73, 3.43, 0.62], [2.6, 11.16, 7.23], [14.56, 7.8, 1.65], [6.0, 11.17, 2.48], [6.82, 7.38, 11.44], [5.38, 5.63, 14.09], [11.39, 8.15, 11.82], [11.6, 8.02, 5.35], [4.98, 3.01, 8.72], [6.04, 4.28, 5.33], [7.12, 7.2, 3.62], [2.3, 8.3, 13.21], [4.59, 0.53, 5.93], [2.35, 4.75, 4.13], [4.68, 0.21, 0.85], [1.48, 14.56, 8.22], [2.39, 10.6, 4.99], [11.13, 6.6, 13.49], [3.81, 8.08, 2.25], [9.76, 10.71, 2.25], [11.99, 6.17, 8.83], [14.58, 13.61, 13.68], [8.44, 9.08, 11.52], [2.61, 11.78, 11.49], [6.1, 11.67, 6.82], [4.48, 13.21, 11.68], [5.42, 10.06, 13.66], [4.15, 5.99, 10.43], [7.76, 12.75, 5.58], [5.2, 8.08, 7.93], [9.26, 11.2, 8.57], [8.78, 7.16, 1.96], [11.69, 1.17, 14.09], [14.58, 1.13, 6.97], [2.06, 11.1, 0.85], [8.43, 9.2, 0.91], [8.21, 1.72, 7.06], [8.35, 5.22, 8.98], [9.06, 2.0, 11.46], [13.25, 11.78, 12.8], [14.36, 8.89, 7.9], [11.56, 11.46, 9.28], [12.84, 1.78, 8.44], [10.81, 12.03, 0.71], [8.89, 13.26, 12.59], [14.17, 2.73, 3.58], [14.31, 9.57, 10.18], [6.12, 12.11, 10.45], [2.97, 3.66, 7.63], [1.01, 8.66, 4.95], [8.28, 14.41, 14.56], [3.54, 2.38, 12.67], [1.78, 5.13, 0.63], [11.46, 13.53, 10.32], [7.26, 1.11, 3.16]]}}, "density": {"method": "The volume that VASP's r²SCAN+rVV10 gave after the learned potential's quench.", "known_error": "It was about 4% under the measured density in 32 chalcogenide glasses and films.", "g_per_cm3": 4.13}, "thermal_conductivity": {"method": "Calculated by the harmonic theory of Allen and Feldman, in r²SCAN+rVV10 without spin, by our plane-wave PAW DFT code. That relaxed the cell's atoms again at its volume, to 0.003 eV/Å, and found its force constants by perturbation theory, at 300 eV and Γ. They were interpolated to 4×4×4 wavevectors, with the long-ranged forces of the Born charges. A mode's diffusivity sums its couplings to the others by the heat flux, and we gave that sum's delta function a Gaussian's standard deviation of 0.35 meV, which is four spacings of the lower half of the modes. The modes have Bose–Einstein statistics, and the structure is frozen at every temperature. Anharmonicity, the long free paths of sound waves, any electrons' heat and a film's interfaces are left out.", "known_error": "It usually reads low, and it failed its check on changes. For about 35 chalcogenide glasses and films at room temperature, it gave a median of about 0.75 of the measured value, and 0.6 to 1.15 for eight in ten. Most bulk selenides read about 0.7, as did Ge₂Sb₂Te₅, the best-measured film, while one laboratory's films and two Te-rich glasses mostly read high. It followed the changes among bulk Ge–Ga–Se glasses, but among like tellurides it did worse than assuming none. Other temperatures are unchecked, and many such glasses soften or crystallise below 600 K.", "cautions": ["Some of these results are doubtful; see the notes after them."], "at_300_k_w_per_m_k": 0.12, "along_x_y_and_z_at_300_k_w_per_m_k": [0.11, 0.115, 0.136], "by_temperature_w_per_m_k": {"100 K": 0.111, "150 K": 0.116, "200 K": 0.118, "250 K": 0.12, "300 K": 0.12, "400 K": 0.121, "500 K": 0.121, "600 K": 0.121}, "notes_on_the_results": {"cautions": ["In this cell, some interpolated modes away from Γ are imaginary, and are left out."]}}, "dielectric_response": {"method": "Perturbation theory in r²SCAN+rVV10 by our DFT code, on one shifted k-point, with the ions' part from the harmonic modes at Γ. One soft mode can dominate that part in a cell.", "known_error": "These weren't checked against measurements, and defect levels in a quenched cell's gap can inflate them. In 99 chalcogenide cells the electronic constant was a median 6% above that of a method in VASP, and the static one 9%.", "electronic_dielectric_constant": 6.48, "static_dielectric_constant": 7.73, "mean_born_charges_e": {"Ge": 2.3, "Se": -0.28}}, "run_times": ["r²SCAN+rVV10 relaxation, perturbation theory with a field and Allen–Feldman sums in our DFT code (100 atoms): 1,236 s on 16 vCPUs (AMD EPYC)."]}